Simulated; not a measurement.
{"formula": "CdAlCl4", "space_group": "P-1", "property": "electronic permittivity and Born charges", "method": {"name": "HSE06 perturbation theory, with the ions held, on the structure from r²SCAN+rVV10", "program": "dft", "known_error": "In our tests of HSE06 on 19 crystals without moments, the electronic permittivity was typically 2% from the measured one, and at worst 35% too low."}, "notes": ["The indices and the reflectance, at normal incidence, hold well below the gap and above the vibrations, and the polarisability is by Clausius and Mossotti's relation. A single permittivity is a mean over directions, and the single index and the reflectance follow from the mean electronic permittivity. The principal indices are listed lowest first, and the birefringence is their spread.", "Tensors have x along a and y in the plane of a and b, and a Born tensor is that of the atom at its site's listed position, with a row for each direction of the field. An element's sites are numbered in the structure's order.", "The structure's stability wasn't tested in HSE06.", "The remaining notes are on the crystal's structure and ground state.", "The gap of a halide in r²SCAN+rVV10 is typically 25 to 35% too narrow, by our tests."], "structure": {"cell": {"a": 6.383, "b": 6.413, "c": 9.267, "alpha": 76.61, "beta": 83.77, "gamma": 60.19}, "sites": [["Cd", "2i", 0.0101, 0.0444, 0.356], ["Al", "2i", 0.3345, 0.4158, 0.2578], ["Cl", "2i", 0.028, 0.7682, 0.1715], ["Cl", "2i", 0.3171, 0.1411, 0.1688], ["Cl", "2i", 0.3334, 0.3343, 0.4923], ["Cl", "2i", 0.3417, 0.5701, 0.8249]], "relaxed_in": "r²SCAN+rVV10", "starting_structure": "a calculated one from the Materials Project"}, "values": {"electronic_permittivity": 2.99, "refractive_index": 1.73, "principal_refractive_indices": [1.712, 1.715, 1.759], "birefringence": 0.047, "reflectance_below_the_gap": 0.071, "electronic_polarisability_Å3_per_formula_unit": 15.2, "electronic_permittivity_tensor": [[2.94, 0.01, -0.02], [0.01, 2.94, 0], [-0.02, 0, 3.09]], "born_charges_e": [{"site": "Cd", "mean": 1.57, "tensor": [[1.55, -0.1, -0.01], [0.13, 1.56, 0], [0.02, -0.02, 1.61]]}, {"site": "Al", "mean": 2.4, "tensor": [[2.61, 0.29, 0], [-0.28, 2.6, -0.03], [-0.05, 0, 1.99]]}, {"site": "Cl1", "mean": -1.03, "tensor": [[-0.63, 0.05, -0.2], [0.14, -1.62, -0.12], [-0.24, -0.25, -0.83]]}, {"site": "Cl2", "mean": -1.03, "tensor": [[-1.29, -0.54, 0.21], [-0.44, -0.97, -0.11], [0.33, -0.07, -0.83]]}, {"site": "Cl3", "mean": -0.87, "tensor": [[-0.79, -0.01, -0.01], [0.01, -0.78, 0.02], [0.01, 0.01, -1.05]]}, {"site": "Cl4", "mean": -1.05, "tensor": [[-1.45, 0.31, 0.01], [0.44, -0.79, 0.24], [-0.07, 0.33, -0.9]]}]}, "ground_state": {"method": "r²SCAN+rVV10", "program": "dft", "energy_above_hull_meV_per_atom": 12, "magnetic_order": "none"}, "notes_on_the_results": {"notes": ["Light that passes straight through the layers has indices of 1.712 and 1.715, which differ by 0.003."]}, "run_times": {"this_property": ["HSE06 single point (12 atoms, 12 k-points): 19 s on 16 vCPUs (Intel Xeon).", "HSE06 DFPT permittivity and Born charges with their ground state (12 atoms, 12 k-points, further k-points of its own for the field's response): 1.8 min on 16 vCPUs (Intel Xeon).", "Together these used 34 vCPU-minutes."]}}